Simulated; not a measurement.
{"formula": "Y2MgRh4Ge3", "space_group": "P-4m2", "property": "orbital make-up of the electronic states", "method": {"name": "r²SCAN, with Löwdin's projections of the states", "program": "our DFT code", "known_error": "In our tests on 61 crystals, our DFT code and VASP agreed within 0.05 eV on a centre and 1 point on a share nine times in ten, but another choice of orbitals often changes a share by 10 to 60% of itself, and typically moves a centre by 0.1 eV, or by 0.3 for an early metal's d and 0.7 for a metal's p."}, "notes": ["Our DFT code projects the states on free atoms' orbitals, made orthogonal by Löwdin's method, and our own script averages over energy, so counts and shares are approximate.", "A shell's centre is the mean energy of the middle 80% of its filled states, over all its element's atoms, and its marks are the means around their 10% and 90% points. Its count includes its share of the bonds, so a formally empty shell has one too.", "Energies are from the Fermi level, and states are counted down to −12 eV, or −17 for Y 4d, Ge 4s and Ge 4p. A shell may have gaps between its marks, so its centre is a mean and needn't be a level. Weight in a distant band can pull a mark far out, and the centre too.", "Densities of states are of both spins, and are converged to about 5%, except beside narrow peaks and in dips. Those at the Fermi level are averaged over about 0.1 eV, so beside a steep edge they take in its tail.", "The rest of the states lies in shells that aren't named, such as most elements' outer s, or in no orbital, as between the atoms. Most metals' empty p shells aren't projected on, so their neighbours' counts and shares take in part of that weight.", "The d shell of Y is wide enough to take in part of the neighbours' states, so its weight in the filled states and at the Fermi level can be too high."], "values": {"filled_shells": {"Y 4d": {"electrons_per_atom": 1.9, "centre_eV": -2.68, "lower_mark_eV": -7.1, "upper_mark_eV": -0.3}, "Rh 4d": {"electrons_per_atom": 8.5, "centre_eV": -2.78, "lower_mark_eV": -4.7, "upper_mark_eV": -1.3}, "Ge 4s": {"electrons_per_atom": 1.4, "centre_eV": -9.45, "lower_mark_eV": -10.3, "upper_mark_eV": -5.0}, "Ge 4p": {"electrons_per_atom": 2.9, "centre_eV": -3.68, "lower_mark_eV": -5.4, "upper_mark_eV": -0.8}}, "states_at_the_fermi_level_per_eV_per_atom": 0.56, "mean_states_per_eV_per_atom_in_ranges_from_the_fermi_level": {"−1.5 to 0 eV": 0.48, "−0.3 to 0 eV": 0.48, "0 to 0.3 eV": 0.63, "0 to 1.5 eV": 0.54}, "shares_at_the_fermi_level_percent": {"Rh 4d": 32, "Y 4d": 28, "Ge 4p": 25, "Ge 4s": 3, "the rest": 12}, "states_at_the_fermi_level_per_eV_per_atom_of_its_element": {"Y 4d": 0.79, "Rh 4d": 0.45, "Ge 4s": 0.056, "Ge 4p": 0.46}}, "structure": {"cell": {"a": 4.082, "c": 10.659}, "sites": [["Y", "2g", 0, 0.5, 0.2571], ["Mg", "1a", 0, 0, 0], ["Rh", "1c", 0.5, 0.5, 0.5], ["Rh", "1d", 0, 0, 0.5], ["Rh", "2g", 0, 0.5, 0.8546], ["Ge", "1b", 0.5, 0.5, 0], ["Ge", "2g", 0, 0.5, 0.6273]], "relaxed_in": "r²SCAN", "starting_structure": "a calculated one from the Alexandria database"}, "ground_state": {"method": "r²SCAN", "program": "our DFT code", "energy_above_hull_meV_per_atom": 39, "magnetic_order": "none"}, "notes_on_the_results": {"notes": ["Within 1.5 eV of the Fermi level the density of states, per eV and atom and averaged over about 0.1 eV, is highest (0.85) at the lower end of that range. Within 1.5 eV of the Fermi level it is lowest (0.29) at +1.45 eV."]}, "run_times": {"this_property": ["Our DFT code, r²SCAN single point with density of states (10 atoms, 324 k-points, 1,792-point k-mesh for the density of states): 24 s on 16 vCPUs (AMD EPYC)."]}}